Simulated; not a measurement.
{"formula": "ScPtSi", "space_group": "P-6m2", "property": "Bader charges", "method": {"name": "r²SCAN, with Bader's analysis of the density", "program": "our DFT code", "known_error": "In our tests on over 100 crystals, our DFT code's and VASP's mean charges of an element differed by 0.01 e in the median, and by about 0.3 e at most, in perchlorates, where our DFT code's match a calculation with all the electrons."}, "notes": ["Sites are numbered by element in the order of the structure's list, and are given only where an element's atoms differ by 0.05 e or more.", "A Bader charge is not an oxidation state: in a salt it's usually smaller, and in an alloy it also counts how the atoms share the space.", "Our own script averages the atoms' charges, and gives any maximum of the density on a bond between two like atoms of a non-metal or metalloid to those atoms.", "Electrons between the atoms, as in an electride, count as an atom's unless the density has a maximum there.", "The values leave out spin–orbit coupling."], "caution": "The crystal's structure or ground state is in some doubt; see the notes after the results.", "values": {"mean_charges_e": {"Sc": 1.66, "Pt": -1.76, "Si": 0.1}, "charges_of_unlike_sites_e": {"Sc1": 1.7, "Sc2": 1.61}, "mean_basin_volumes_Å3": {"Sc": 10.3, "Pt": 24.3, "Si": 15.4}}, "structure": {"cell": {"a": 4.205, "c": 6.522}, "sites": [["Sc", "1a", 0, 0, 0], ["Sc", "1b", 0, 0, 0.5], ["Pt", "2h", "1/3", "2/3", 0.2397], ["Si", "2i", "2/3", "1/3", 0.2864]], "relaxed_in": "r²SCAN", "starting_structure": "a calculated one from the Alexandria database"}, "ground_state": {"method": "r²SCAN", "program": "our DFT code", "energy_above_hull_meV_per_atom": 76, "magnetic_order": "none"}, "notes_on_the_results": {"notes": ["The remaining notes are on the crystal's structure and ground state.", "The crystal lies 76 meV per atom above another structure of this formula, one from the Materials Project in space group Pnma."]}, "run_times": {"this_property": ["Our DFT code, r²SCAN single point with Bader charges (6 atoms, 1,152 k-points): 22 s on 4 vCPUs (Intel Xeon)."]}}